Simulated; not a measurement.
{"formula": "SrCaN", "space_group": "C2/m", "property": "electron–phonon coupling and superconductivity", "method": {"name": "Harmonic phonons and their coupling to the electrons by linear response in r²SCAN, without spin–orbit coupling, and then the isotropic Eliashberg equations, with an assumed μ* of 0.13, the conventional value (arXiv:cond-mat/9604124), which we take at the phonons' root mean square energy", "program": "dft", "known_error": "In our tests on 39 superconductors it gave 0.3 to 5.5 times the measured transition temperature, and typically 1.3 times, on 20 its λ was typically 1.5 times the value inferred from experiment, and a few metals that hardly superconduct, or don't, got transitions of up to 12 K."}, "notes": ["The mesh of phonons stands for a supercell 13 Å wide. The electrons' smearing of 0.4 eV, with which the phonons were calculated, can hide a weak charge-density wave. For the sums over the Fermi surface, the phonons and their coupling were interpolated onto a much denser mesh.", "A transition temperature of zero means that none was found down to 0.1 K."], "values": {"electron_phonon_coupling_lambda": 0.09, "lambda_by_the_element_that_moves": {"Sr": 0.03, "Ca": 0.03, "N": 0.03}, "three_lowest_branches_share_of_lambda_percent": 17, "most_strongly_coupled_share_of_the_zone_that_gives_half_of_lambda_percent": 42, "superconducting_temperature_K": 0.0, "superconducting_temperature_at_other_mu_star_K": {"0.10": 0, "0.16": 0}, "superconducting_temperature_anisotropic_K": 0.0, "sommerfeld_coefficient_with_phonon_enhancement_mJ_per_K2_per_mol_of_formula_units": 2.1, "states_of_both_spins_at_fermi_level_per_eV_per_atom": 0.28, "plasma_energy_eV": 2.7, "root_mean_square_fermi_speed_1e6_m_per_s": 0.51, "coupling_weighted_logarithmic_mean_phonon_energy_meV": 23, "coupling_weighted_root_mean_square_phonon_energy_meV": 31, "lambda_times_mean_square_phonon_energy_meV2": 83, "phonon_energy_below_which_half_of_lambda_lies_meV": 25, "highest_phonon_energy_meV": 56}, "structure": {"cell": {"a": 13.733, "b": 3.704, "c": 6.4, "beta": 102.31}, "sites": [["Sr", "4i", 0.1453, 0, 0.3684], ["Ca", "4i", 0.3396, 0, 0.1246], ["N", "4i", 0.249, 0, 0.7585]], "relaxed_in": "r²SCAN+rVV10", "starting_structure": "a calculated one from the Alexandria database"}, "ground_state": {"method": "r²SCAN+rVV10", "program": "dft", "energy_above_hull_meV_per_atom": 5, "magnetic_order": "none"}, "notes_on_the_results": {"notes": ["The values aren't for the structure given, but for the one to which it relaxes again in r²SCAN without dispersion forces, where its volume is 1.4% larger.", "With an eighth of the points on the mesh for the Fermi surface, λ comes out within 1%. The full mesh's density of states is within 3% of the converged one. There were 2 runs, in which the phonons' mesh, the k-points and the Fermi surface's mesh stood for supercells of the following widths. At 11, 33 and 89 Å, the softest phonons depended much on their interpolation, and λ was 0.086. The run at 13, 39 and 103 Å gave this result. At q = (0, 0, 0.5), q = (0.5, 0.5, 0) and q = (1, 0, −0.5) in the reciprocal axes of the cell that is given, where a distortion would double the primitive cell, the phonons are merely interpolated, so an instability there could be missed."]}, "run_times": {"this_property": ["r²SCAN single point (6 atoms, 72 k-points): 9 s on 4 vCPUs (Intel Xeon).", "r²SCAN relaxation, 2 runs (6 atoms): 9 s (240 k-points, 4 steps) and 14 s (588 k-points, 3 steps) on 16 vCPUs (Intel Xeon).", "r²SCAN DFPT electron–phonon coupling with its ground state, Boltzmann resistivity and Eliashberg equations, 2 runs (6 atoms): 24 min (243 k-points, 9-point q-mesh, 4,608-point fine k- and q-mesh) and 39 min (324 k-points, 12-point q-mesh, 6,144-point fine k- and q-mesh) on 60 vCPUs (Intel Xeon).", "Together these used 63 vCPU-hours."]}}